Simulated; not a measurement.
{"formula": "Ti3CuZn2", "space_group": "P4/mmm", "property": "Bader charges", "method": {"name": "r²SCAN, with Bader's analysis of the density", "program": "our DFT code", "known_error": "In our tests on over 100 crystals, our DFT code's and VASP's mean charges of an element differed by 0.01 e in the median, and by about 0.3 e at most, in perchlorates, where our DFT code's match a calculation with all the electrons."}, "notes": ["Sites are numbered by element in the order of the structure's list, and are given only where an element's atoms differ by 0.05 e or more.", "A Bader charge is not an oxidation state: in a salt it's usually smaller, and in an alloy it also counts how the atoms share the space.", "Our own script averages the atoms' charges, and gives any maximum of the density on a bond between two like atoms of a non-metal or metalloid to those atoms.", "Electrons between the atoms, as in an electride, count as an atom's unless the density has a maximum there.", "The remaining notes are on the crystal's structure and ground state.", "r²SCAN can give a metal moments that are too large, or that the real one lacks, and can choose the wrong order."], "caution": "The crystal's structure or ground state is in some doubt; see the notes after the results.", "structure": {"cell": {"a": 2.805, "c": 11.426}, "sites": [["Ti", "1a", 0, 0, 0], ["Ti", "2g", 0, 0, 0.34], ["Cu", "1d", 0.5, 0.5, 0.5], ["Zn", "2h", 0.5, 0.5, 0.1704]], "relaxed_in": "r²SCAN", "starting_structure": "a calculated one from the Alexandria database"}, "values": {"mean_charges_e": {"Ti": 1.05, "Cu": -1.15, "Zn": -1.0}, "charges_of_unlike_sites_e": {"Ti1": 1.0, "Ti2": 1.07}, "mean_basin_volumes_Å3": {"Ti": 11.9, "Cu": 17.5, "Zn": 18.4}}, "ground_state": {"method": "r²SCAN", "program": "our DFT code", "energy_above_hull_meV_per_atom": 25, "magnetic_order": "antiferromagnetic", "kind_of_order_is_decided_in_this_method": false}, "notes_on_the_results": {"notes": ["The remaining notes are on the crystal's structure and ground state.", "The magnetic order is undecided, since the lowest states are too close to rank with confidence."]}, "run_times": {"this_property": ["Our DFT code, r²SCAN single point with Bader charges (12 atoms, 648 k-points, spin-polarised): 35 s on 16 vCPUs (AMD EPYC)."]}}